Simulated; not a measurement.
{"formula": "CsDyS4", "space_group": "P4/nbm", "property": "point defect", "of": {"defect": "Cl on S's site"}, "method": {"name": "DD-RSH-CAM supercell at one k-point, with the atoms held where r²SCAN+rVV10 left them after a search in PBEsol, and corrected for its size", "program": "VASP 6.6.1, with our DFT code for the band gap and the permittivities, and pydefect 0.10.1 for the correction", "known_error": "Seventeen donors' levels were 0.19 eV from measured ones on average, but the six deeper than 0.1 eV were 0.4 off and the worst 1.7."}, "notes": ["Charges from +1 to −1 were calculated, in a supercell of 48 atoms whose images lie 11.9 Å apart. There, at one mean-value k-point, away from Γ, VASP relaxed eleven defect structures with PBEsol, and then, with r²SCAN+rVV10, the best at each charge that the defect held. A relaxation stops, often at its first step in the second functional, once it is predicted to gain under 4 meV more in the first or 8 meV in the second, and that gain is counted. One that runs out of steps may have up to 50 meV left. The size correction (after Kumagai and Oba) uses a static permittivity of 7.0 to 10.0 by axis.", "Only the nearest neighbours are listed, so longer bonds may be left out.", "The remaining notes are on the crystal's structure and ground state.", "Dy is calculated as trivalent, with its 4f electrons held in the core, so their moment and levels are left out. Its PAW file is pslibrary's, regenerated with an added f projector that was set by agreement with VASP.", "The gap in r²SCAN+rVV10 is typically 20 to 30% too narrow, by our tests."], "caution": "Some of these results are doubtful; see the notes after them.", "structure": {"origin_choice": 2, "cell": {"a": 5.931, "c": 8.568}, "sites": [["Cs", "2a", 0.25, 0.25, 0], ["Dy", "2b", 0.25, 0.25, 0.5], ["S", "8m", 0.1245, 0.8755, 0.3125]], "relaxed_in": "r²SCAN+rVV10", "starting_structure": "a calculated one from the Alexandria database"}, "values": {"host_band_gap_eV": 2.53, "stable_charges": [1, -1], "further_charges_may_be_stable": true, "transition_levels": [{"charges": "+1/-1", "above_valence_band_eV": 0.9, "below_conduction_band_eV": 1.63}]}, "ground_state": {"method": "r²SCAN+rVV10", "program": "our DFT code", "energy_above_hull_meV_per_atom": 2, "magnetic_order_without_4f_moments": "none"}, "notes_on_the_results": {"notes": ["VASP then ran DD-RSH-CAM on four of the defect's structures and on the perfect cell, with the atoms held. Those are the states that were stable in r²SCAN or might become so, and the hybrid hasn't tested any other charge. The valence-band top is the perfect cell's highest level, moved by r²SCAN's step from its k-point to the true top, and the gap of 2.5 eV is DD-RSH-CAM's by our DFT code. The 4f electrons of Dy are held in the core, so any band edge, level or trapping that they would bring is left out. DD-RSH-CAM's share of exact exchange falls from 100% at short range to 19% at long range, which is the inverse of the crystal's electronic permittivity, and is half way between at 0.4 Å.", "As the Fermi level rises through the gap, the defect's charge goes from +1 to −1. (+1/−1) lies 0.90 eV above the valence-band top and 1.63 eV below the conduction-band bottom. It takes more than one electron at once, but there the charge 0 lies 0.02 eV higher, so near that a negative U isn't shown.", "Counting from the valence-band top, the study from r²SCAN+rVV10's energies, in HSE06's gap of 2.0 eV, has (+1/0) at 0.39 eV; (0/−1) at 0.57 eV. That puts (+1/0) 1.60 eV and (0/−1) 1.43 eV below HSE06's conduction-band bottom. That study's energy at a charge of 0 isn't plain r²SCAN's, whose self-interaction tends to spread a carrier. The trapped hole's energy is taken from its orbital, as calculated in the same structure without that carrier.", "At a charge of +1, it has 2 Dy at 2.79 Å and 5 S at 2.89 to 3.38 Å, where S had 5 S at 2.11 to 3.31 Å and 2 Dy at 2.84 Å, and 2 S atoms have moved 0.6 to 0.7 Å off their sites. At a charge of −1, it has 2 Dy at 2.70 Å and 3 S at 2.92 to 3.08 Å, where S had 1 S at 2.11 Å and 2 Dy at 2.84 Å, and lies 0.4 Å off the site.", "At a charge of +1, DD-RSH-CAM leaves a force of 1.0 eV/Å, net of any in the perfect cell, on an atom, so that state might gain up to some tenths of an eV by relaxing. With self-interaction taken out, the study in r²SCAN traps a hole 0.57 eV from the valence-band top, at a charge of 0. Methods can differ by half an eV or more on such a carrier, even on one structure."]}, "run_times": {"this_property": ["Our DFT code, r²SCAN DFPT permittivity and Born charges with their ground state (12 atoms, 64 k-points, 64-point k-mesh for the field's response in a reduced basis, 672-point k-mesh for the sum of the electric susceptibility): 2.2 min on 16 vCPUs (Intel Xeon).", "Our DFT code, RPA@r²SCAN dielectric matrix at one q-point with its ground state (12 atoms, 2 k-points, 1,257 empty bands, 150 eV screening cutoff): 22 s on 16 vCPUs (AMD EPYC).", "Our DFT code, DD-RSH-CAM single point (12 atoms, 64 k-points): 3.1 min on 16 vCPUs (Intel Xeon).", "Our DFT code, DD-RSH-CAM's screened stand-in single point with band energies (12 atoms, 64 k-points, bands at 1 k-point): 3.2 min on 16 vCPUs (Intel Xeon).", "Our DFT code, r²SCAN single point, 2 runs (12 atoms): 5 s (36 k-points) and 10 s (150 k-points) on 4 vCPUs (AMD EPYC).", "Our DFT code, r²SCAN single point with band energies (12 atoms, 36 k-points, bands at 65 k-points): 7 s on 16 vCPUs (AMD EPYC).", "Our DFT code, r²SCAN single point with band energies, 2 runs (12 atoms): 7 s (36 k-points, bands at 17 k-points) and 8 s (64 k-points, bands at 4 k-points) on 4 vCPUs (AMD EPYC).", "Our DFT code, HSE06 single point with band energies (12 atoms, 64 k-points, bands at 1 k-point): 84 s on 16 vCPUs (AMD EPYC).", "Our DFT code, r²SCAN DFPT Γ-point phonons, permittivity and Born charges with their ground state (12 atoms, 64 k-points, 64-point k-mesh for the field's response in a reduced basis, 672-point k-mesh for the sum of the electric susceptibility): 3.4 min on 16 vCPUs (AMD EPYC).", "pydefect, finite-size charge corrections, 24 runs: 1 to 3 s each on 4 vCPUs, summing to 50 s.", "Its runs, timed or not, include those on the perfect crystal, and the semilocal search for the defect's structures."]}}